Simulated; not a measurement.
{"formula": "Ta3Al2C", "space_group": "P4_132", "property": "plasma frequency and Fermi velocity", "method": {"name": "r²SCAN", "program": "The DFT code and BoltzTraP2 26.3.1", "known_error": "In our tests on 28 metals, its plasma frequencies missed the measured ones by 13% in the median and were mostly too high, most of all in the magnets Fe and FeSn, at 1.7 and 2.6 times the measured."}, "notes": ["BoltzTraP2 interpolated the bands from 408 irreducible k-points. The sums over the Fermi surface are at 300 K, without spin–orbit coupling. The plasma frequency is Drude's, unscreened. All electrons are taken to have one mean free path λ, which isn't calculated. Correlations that make electrons heavier are left out."], "values": {"plasma_frequency_eV": 2.2, "rms_fermi_velocity_1e5_m_per_s": 3.15, "resistivity_times_mean_free_path_1e-16_ohm_m2": 34.0}, "structure": {"cell": {"a": 7.059}, "sites": [["Ta", "12d", 0.125, 0.205, 0.455], ["Al", "8c", 0.0705, 0.0705, 0.0705], ["C", "4a", 0.375, 0.375, 0.375]], "relaxed_in": "r²SCAN", "starting_structure": "a calculated one from the Materials Project"}, "ground_state": {"method": "r²SCAN", "program": "dft", "energy_above_hull_meV_per_atom": 0, "magnetic_order": "none"}, "run_times": {"this_property": ["r²SCAN single point with band energies, 9 runs (24 atoms, 128 k-points): from 15 s (bands at 19 k-points) to 3.0 min (bands at 408 k-points) on 16 vCPUs, summing to 13 min.", "BoltzTraP2, band interpolation and Boltzmann transport, 5 runs (24 atoms, 6 bands): from 2 s (19 irreducible k-points) to 5 s (408 irreducible k-points) on 4 vCPUs (AMD EPYC), summing to 15 s.", "Together these used 3.5 vCPU-hours."]}}